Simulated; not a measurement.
{"formula": "CuGaRhO4", "space_group": "P4_122", "property": "magnetic ground state among collinear orders", "method": {"name": "r²SCAN", "program": "dft", "known_error": "On oxides and halides that come out as metals without a U in our tests, it told rightly whether a magnet has a net moment or is an antiferromagnet in 25 of 44, and gave moments to 32 of 38 that have no magnetic order. Its competing phases and elements may have used any of our builds. Put on one zero, their energies agreed within 0.13 meV per atom in nine of ten, but about one magnetic run in fifty ended in another state."}, "notes": ["The moments are spins alone, and a site's is that within a sphere whose radius is about 0.4 of its atom's shortest bond.", "A label such as O1 counts that element's sites, in the structure's order.", "r²SCAN binds monovalent Cu in oxides too weakly against divalent Cu and the metal, by about 0.1 eV for each Cu atom in our test against measurement. So it makes Cu₂O unstable against CuO and Cu, though the real one is stable.", "Without a U, r²SCAN can turn an insulating oxide or halide with moments into a metal.", "r²SCAN can give a metal moments that are too large, or that the real one lacks, and can choose the wrong order."], "caution": "Some of these results are doubtful; see the notes after them.", "structure": {"cell": {"a": 6.092, "c": 7.958}, "sites": [["Cu", "4c", 0.252, 0.252, 0.375], ["Ga", "4a", 0, 0.2457, 0], ["Rh", "4b", 0.5, 0.2481, 0], ["O", "8d", 0.0314, 0.2455, 0.7511], ["O", "8d", 0.2445, 0.4641, 1.0037]], "relaxed_in": "r²SCAN", "starting_structure": "a calculated one from the Open Quantum Materials Database"}, "values": {"magnetic_order": "ferromagnetic", "kind_of_order_is_decided_in_this_method": false, "net_moment_μB_per_formula_unit": 1.0, "magnetisation_T": 0.16, "site_moments_μB": {"Cu": 0.55, "Rh": 0.16, "O1": 0.05, "O2": 0.07}, "spin_polarisation_at_fermi_level_percent": -100, "whole_band_gap_of_the_insulating_spin_eV": 2.0, "list_of_orders": [{"order": "parallel spins", "energy_meV_per_magnetic_atom": 0}, {"order": "spins opposed in none of the Cu–Cu pairs at 3.62 Å, all at 3.66 Å and none at 5.84 Å", "energy_meV_per_magnetic_atom": 2.9}, {"order": "spins opposed in half of the Cu–Cu pairs at 3.62 Å, half at 3.66 Å and half at 5.84 Å", "energy_meV_per_magnetic_atom": 6.3}, {"order": "spins opposed in all of the Cu–Cu pairs at 3.62 Å, all at 3.66 Å and none at 5.84 Å", "energy_meV_per_magnetic_atom": 7.3}]}, "ground_state": {"method": "r²SCAN", "program": "dft", "energy_above_hull_meV_per_atom": 31}, "notes_on_the_results": {"notes": ["By their coarse meshes of k-points, the list's energies can be several meV off.", "The polarisation is averaged over about 0.1 eV, and is negative since it favours the minority spin.", "The magnetic order is undecided, since the lowest states are too close to rank with confidence. One of them has opposed spins and no net moment, and the values are for another.", "This is the lowest state found from 32 collinear starts. The list's distances and energies, per Cu, are from rougher runs with fewer k-points, on the structure relaxed from parallel spins. With the full k-points, and relaxed only where that promised a gain, the best other state of short period (spins opposed in all of the pairs at 3.62 Å, all at 3.66 Å and none at 5.84 Å) lies 7.3 meV per Cu higher. An order that turns over less often, as with two layers up and two down, or unevenly, as with one spin in four, lies closer to parallel spins, at +2.9 meV per Cu with the full k-points, but isn't counted as the best other state. At least one more order whose period is longer than the shortest in its direction lies closer too, and isn't counted either. The list leaves out further states, from +7.7 up.", "It is a half-metal, with its gap in the majority spin."]}}